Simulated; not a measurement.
{"property": "XPS core-level shifts at a defect", "host": "anatase TiO₂", "formula": "TiO2", "space_group": "I4_1/amd", "defect": "a vacancy of O next to a vacancy of Ti", "symbol": "v_O–v_Ti(-2)", "charge": -2, "series": ["Core-level shifts of the host's atoms around native defects in anatase TiO₂"], "method": "Every value is calculated by DFT, and not measured, in the plane-wave PAW program VASP 6.6.1. The cell has 162 sites, on a lattice from r²SCAN in our DFT code, with one mean-value k-point, a cutoff of 410 eV and the PAW files O and Ti_sv. The start is the lowest state of this charge in an earlier search of many sites, shapes and spins, in r²SCAN and HSE06. Its relaxation is in the meta-GGA r²SCAN, as a closed shell. That state's bonds, charges and core levels are used to choose at most three atoms, within 5.5 Å of the defect. On that structure, r²SCAN, the screened hybrid HSE06 and the GGA PBEsol give each one's binding energy as the difference of two total energies (ΔSCF), without and with a whole core hole. Its electron leaves the cell, the valence electrons relax, and the atoms and the other core electrons are held. The hole has no spin, and there is no spin–orbit coupling. Such an energy holds a constant of the PAW file, so only its shift is given, from a reference in the same supercell. Our own code aligns each cell with the perfect one by its far atoms' core levels, and takes out the potential of a charged defect's images, as Kumagai and Oba's point charges (Phys. Rev. B 89, 195205) in the crystal's calculated static permittivity. Bader charges are from critic2, with the smooth valence density summed in the whole density's basins, so they can differ from all-electron ones. The warm-ups start from neutral atoms' density, which in a charged cell draws a harmless warning from VASP's mixer (BRMIX).", "definitions": "A positive shift is to a higher binding energy. It's that between two peaks of one sample, with one Fermi level, in the limit of few defects. A defect that moves the Fermi level also moves all the peaks together, which isn't counted. A charged defect's own potential is counted, with no screening by free carriers or by a nearby defect of the other sign. The initial-state part is from the Kohn–Sham core level in the ground state, and the screening part is the rest, which is negative where the electrons screen the hole better than at the reference. The final state is the one that an SCF with a closed shell reached, and there are no satellites, widths or intensities. Few atoms lie beside a dilute defect, so a shift doesn't show that its peak could be seen. A small v is a vacancy.", "lab_check": "This method missed its lab check, whose mark was a mean miss of 25%. On 36 shifts of a host's atom with one or two known bonds changed, r²SCAN's mean miss was 0.63 eV, or 56% of the measured shifts' mean size (59% in HSE06 and 52% in PBEsol). Of the 34 that were measured at 0.3 eV or more, it gave 33 the right sign and 1 almost no shift, but it gave the smaller shift of Si–H in silicon the wrong sign. All are lines of O, C, Si, Ge or As, so no metal's line was checked, and none was measured at a lone defect in a bulk crystal. They are of the same bond at a surface, at an interface or in a film, where its strain, screening and charge differ. Our shift was too large in 13 of the 14 where our defect was charged (mostly O–H), and too small in 15 of the 22 where it was neutral. On 6 shifts between two forms of a guest, mostly in heavily doped or implanted samples, r²SCAN's mean miss was 2.55 eV (89%), with every sign right. Most of that miss is from two shifts in SiO₂ between forms of opposite charge, which it made about 2.5 times too large.", "known_error": "In our tests in r²SCAN, a cell about twice as large moved 35 shifts at 16 charged defects by a mean 0.02 eV (1.5% of their mean size) and at most 0.08, and 12 shifts at 6 neutral ones by a mean 0.04 eV (6%) and at most 0.15, at a deep defect in silicon. A cutoff of 600 eV with harder PAW files for the light elements moved 20 shifts by a mean 0.01 eV (0.7%). Like atoms' core levels in the perfect cells differ by up to 0.04 eV, and mostly by under 0.01, so a shift of under 0.1 eV means little. Searching 61 defects again, with three times the random moves, found a lower state at 7 of their 183 stable charges (4%).", "notes": ["In r²SCAN an atom of v_O–v_Ti(-2) moved 0.65 Å from the start, which was HSE06's shape, so the two functionals may differ on its structure."], "lines": [{"line": "Ti 2p", "atom": "Ti7", "which": "the Ti whose bonds the defect changes most, or one of several such, which is on or near a site of its own, 2.2 Å from the nearest part of the defect", "neighbours_in_r²SCAN": "5 O at 1.78 to 1.95 Å", "Bader_charge_in_r²SCAN_e": 2.26, "against": "the line of Ti in the perfect crystal", "shift_eV": {"r²SCAN": -0.52, "HSE06": -0.61, "PBEsol": -0.47}, "agreement_between_methods": "The three methods agree on the sign. They span 0.14 eV, or 26% of their mean size.", "parts_in_r²SCAN_eV": {"initial_state": -0.73, "screening": 0.21}, "alignment_and_images_included_in_r²SCAN_eV": -0.27, "reference_sites_in_r²SCAN": [{"neighbours": "6 O at 1.93 to 1.99 Å", "Bader_charge_e": 2.33}]}, {"line": "O 1s", "atom": "O1", "which": "the O whose bonds the defect changes most, or one of several such, which is on or near a site of its own, 2.0 Å from the nearest part of the defect", "neighbours_in_r²SCAN": "2 Ti at 1.82 Å", "Bader_charge_in_r²SCAN_e": -1.0, "against": "the line of O in the perfect crystal", "shift_eV": {"r²SCAN": -0.58, "HSE06": -0.65, "PBEsol": -0.52}, "agreement_between_methods": "The three methods agree on the sign. They span 0.13 eV, or 22% of their mean size.", "parts_in_r²SCAN_eV": {"initial_state": -0.45, "screening": -0.13}, "alignment_and_images_included_in_r²SCAN_eV": -0.27, "reference_sites_in_r²SCAN": [{"neighbours": "3 Ti at 1.93 to 1.99 Å", "Bader_charge_e": -1.16}]}, {"line": "O 1s", "atom": "O8", "which": "of the O at and around the defect, the one with the largest initial-state shift, which is on or near a site of its own, 2.4 Å from the nearest part of the defect", "neighbours_in_r²SCAN": "2 Ti at 1.79 to 1.80 Å", "Bader_charge_in_r²SCAN_e": -1.05, "against": "the line of O in the perfect crystal", "shift_eV": {"r²SCAN": -0.77, "HSE06": -0.88, "PBEsol": -0.69}, "agreement_between_methods": "The three methods agree on the sign. They span 0.19 eV, or 24% of their mean size.", "parts_in_r²SCAN_eV": {"initial_state": -0.73, "screening": -0.04}, "alignment_and_images_included_in_r²SCAN_eV": -0.27, "reference_sites_in_r²SCAN": [{"neighbours": "3 Ti at 1.93 to 1.99 Å", "Bader_charge_e": -1.16}]}], "structure_in_r²SCAN": {"shape": "A 6-fold site of Ti is empty. A 3-fold site of O is empty. The two empty sites are 1.93 Å apart.", "largest_force_eV_per_Å": 0.06, "triplet_above_the_closed_shell_at_this_structure_and_k_point_eV": 2.86, "nearest_and_most_shifted_atoms": {"columns": "atom, x, y and z (Å from the defect's middle), Bader charge (e), and initial-state shift (eV; O 1s and Ti 2p) from its own site in the perfect crystal, or for one of the defect's own atoms from its reference", "rows": ["O1 -0.011 -2.873 0.192 -1.00 -0.45", "O2 1.934 -0.850 -0.653 -1.02 -0.48", "O3 -1.935 -0.839 -0.659 -1.02 -0.50", "O4 0.001 -0.793 1.865 -1.06 -0.44", "O5 0.004 2.633 1.542 -1.20 +0.14", "Ti6 -0.003 3.055 -0.269 +2.25 -0.51", "Ti7 0.005 0.894 2.417 +2.26 -0.73", "O8 -0.001 -0.930 -2.579 -1.05 -0.73", "O9 1.855 2.720 -0.613 -1.19 -0.03", "O10 -1.861 2.726 -0.610 -1.19 -0.03", "Ti11 -0.003 -2.640 1.993 +2.31 -0.52", "Ti12 1.796 -0.935 -2.477 +2.30 -0.80", "Ti13 -1.792 -0.944 -2.486 +2.30 -0.81", "O14 -0.006 2.814 -2.231 -1.19 -0.08", "O15 -1.915 0.999 2.655 -1.18 -0.09", "O16 1.923 0.989 2.658 -1.18 -0.08", "Ti17 -3.701 -0.936 -0.251 +2.29 -0.55", "Ti18 3.708 -0.937 -0.254 +2.29 -0.54", "Ti19 -0.006 -4.654 -0.168 +2.29 -0.52"]}, "primitive_cell_Å": ["-3.7775 0.0000 0.0000", "0.0000 -3.7775 0.0000", "1.8888 1.8888 4.7904"], "supercell_matrix": [[2, -1, 2], [1, -2, -2], [4, 1, 1]], "nearest_image_Å": 12.8}, "run_times": ["r²SCAN relaxation in VASP, with core levels and a triplet's single point (160 atoms): 11,906 s on 16 vCPUs (AMD EPYC).", "r²SCAN relaxation of the perfect cell in VASP, with core levels and Bader charges (162 atoms): 393 s on 16 vCPUs (AMD EPYC).", "r²SCAN single point in VASP, and its Bader charges in critic2, 2 runs (160 to 162 atoms): 346 to 376 s each on 16 vCPUs (AMD EPYC).", "r²SCAN single points without a core hole and with each, in VASP, from a semilocal warm-up, 3 runs (160 to 162 atoms): 614 to 2,264 s each on 16 vCPUs (AMD EPYC, Intel Xeon).", "HSE06 single point without a core hole, in VASP, from a semilocal warm-up, 2 runs (160 to 162 atoms): 1,443 to 1,846 s each on 16 vCPUs (AMD EPYC, Intel Xeon).", "HSE06 single point with a core hole, in VASP, from a semilocal warm-up, 5 runs (160 to 162 atoms): 1,610 to 3,602 s each on 16 vCPUs (AMD EPYC, Intel Xeon).", "PBEsol single points without a core hole and with each, in VASP, from a semilocal warm-up, 3 runs (160 to 162 atoms): 368 to 963 s each on 16 vCPUs (AMD EPYC).", "PBEsol single point without a core hole, in VASP, from a semilocal warm-up (162 atoms): 159 s on 16 vCPUs (AMD EPYC)."]}